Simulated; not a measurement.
{"formula": "SrCa2LaTe4", "space_group": "P2/m", "property": "surface energy and work function", "of": {"face": "(1 0 -1)", "terminations": ["CaLaTe2, with SrCaTe2 at 3.22 Å beneath it as cut", "SrCaTe2, with CaLaTe2 at 3.22 Å beneath it as cut"]}, "method": {"name": "r²SCAN+rVV10 on a slab", "program": "dft", "known_error": "In our r²SCAN tests, work functions were 0.2 eV too low on average and up to 0.7 (37 faces of 16 crystals), and five elements' mean surface energies within 21% of measurement; compounds' are untested."}, "notes": ["The surface stress is rough: in our test on one face of a metal, it went from 0.8 to 1.9 N/m with the mesh and the thickness.", "The cut breaks 4.8 Ca–Te (3.17 to 3.19 Å), 2.4 La–Te (3.25 Å) and 2.4 Sr–Te (3.28 Å) bonds per nm², for the two new faces together.", "The slab's two sides differ, so its energy and stress are their means, and any pair of numbers is in the order of the terminations.", "The slab is bare and stoichiometric. A learned potential (PET-OMat) chose its cut and starting positions, from which r²SCAN+rVV10 relaxed it, with its middle held. A reconstruction may have been missed, and no other thickness was tried.", "The values leave out spin–orbit coupling."], "structure": {"cell": {"a": 7.888, "b": 4.537, "c": 7.909, "beta": 109.31}, "sites": [["Sr", "1a", 0, 0, 0], ["Ca", "1e", 0.5, 0.5, 0], ["Ca", "1g", 0.5, 0, 0.5], ["La", "1f", 0, 0.5, 0.5], ["Te", "2m", 0.2602, 0, 0.7516], ["Te", "2n", 0.2611, 0.5, 0.2565]], "relaxed_in": "r²SCAN+rVV10", "starting_structure": "a calculated one from the Alexandria database", "slab": {"atoms": 16, "thickness_A": 12.9, "surface_cell": {"a": 4.54, "b": 9.14, "gamma": 90.0}}}, "values": {"mean_surface_energy_J_per_m2": 0.5, "work_function_eV": [2.55, 2.62], "mean_tensile_surface_stress_averaged_over_directions_N_per_m": 0.8, "outer_atoms_move_out_from_slab_middle_A": [{"Te": 0.12, "Ca": -0.13, "La": -0.15}, {"Te": 0.07, "Ca": -0.11, "Sr": -0.04}]}, "ground_state": {"method": "r²SCAN+rVV10", "program": "dft", "energy_above_hull_meV_per_atom": 37, "magnetic_order": "none"}, "run_times": {"this_property": ["The learned potential PET-OMat, first guess at the structure, which DFT may not use (8 atoms): 11 s on 4 vCPUs (AMD EPYC).", "The learned potential PET-OMat, screening and relaxations of candidate slabs, 3 runs (at most 112 atoms): from 13 s (1 face) to 2.3 min (14 faces) on 16 vCPUs (AMD EPYC), summing to 2.9 min.", "r²SCAN+rVV10 relaxation in a fixed cell, 3 runs (cell with vacuum): from 18 s (16 atoms, 32 k-points, 4 steps) to 2.0 min (32 atoms, 20 k-points, 5 steps) on 16 vCPUs, summing to 3.8 min.", "r²SCAN+rVV10 single point, 6 runs: from 13 s (8 atoms, 792 k-points) to 64 s (32 atoms, 36 k-points, cell with vacuum) on 16 vCPUs, summing to 4.6 min.", "Together these used 3.0 vCPU-hours.", "These runs were for 3 cuts of its faces together."]}}